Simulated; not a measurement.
{"formula": "Mg2In", "space_group": "P-62m", "property": "shifts of the vibrations at Γ with pressure", "method": {"name": "harmonic modes at Γ, from force constants by perturbation theory in r²SCAN, in cells with 2% less and more volume, with the shape and atoms relaxed", "program": "The DFT code, with our own scripts for the modes and their slopes", "known_error": "In our only test on a metal, Sb, the slope was nearly twice the measured one, while in 14 insulators without moments, half of 62 measured slopes, all under 10 cm⁻¹ per GPa, were met within 0.4."}, "notes": ["A Grüneisen parameter is −d ln ν/d ln V, and a slope is that times the frequency over the bulk modulus, both at zero pressure and 0 K.", "Under 50 cm⁻¹ neither a Grüneisen parameter nor a slope counts as a value, since a small error in the forces can change them much.", "In our tests, two codes' Grüneisen parameters differed by up to 0.15 for lines above 170 cm⁻¹, and mostly by up to 0.4 for those from 90 to 150, and none under 90 was compared. For a line near 90 cm⁻¹ that pressure softens fast, they were −5.9 and −4.4.", "In our tests on 20 non-magnetic metals in r²SCAN, 1.5 times the k-points along each axis changed the highest line's Grüneisen parameter by 3% or less in 18, and by 10 and 14% in the other two.", "The k-points can move a metal's low modes far: in our tests a denser mesh raised one by half in one metal, and made a large imaginary one real in another."], "caution": "Some of these results are doubtful; see the notes after them.", "values": {"highest_mode_slope_cm-1_per_GPa": 8.1, "highest_mode_gruneisen_parameter": 1.57, "least_gruneisen_parameter_of_modes_from_50_cm-1": 0.8, "modes": [{"frequency_cm-1": 46, "symmetry": "A1″", "allowed_in": "neither Raman nor infrared", "gruneisen_parameter": null, "slope_cm-1_per_GPa": null, "kinetic_energy_and_motion": "In 100%"}, {"frequency_cm-1": 61, "symmetry": "A2″", "allowed_in": "infrared", "gruneisen_parameter": 0.8, "slope_cm-1_per_GPa": 1.1, "kinetic_energy_and_motion": "In 88%"}, {"frequency_cm-1": 80, "symmetry": "E′", "allowed_in": "Raman and infrared", "gruneisen_parameter": 1.4, "slope_cm-1_per_GPa": 2.4, "kinetic_energy_and_motion": "In 86%"}, {"frequency_cm-1": 92, "symmetry": "E′", "allowed_in": "Raman and infrared", "gruneisen_parameter": 1.4, "slope_cm-1_per_GPa": 2.8, "kinetic_energy_and_motion": "In 86%"}, {"frequency_cm-1": 113, "symmetry": "A2″", "allowed_in": "infrared", "gruneisen_parameter": 1.5, "slope_cm-1_per_GPa": 3.7, "kinetic_energy_and_motion": "Mg 64%, In 36%"}, {"frequency_cm-1": 131, "symmetry": "E″", "allowed_in": "Raman", "gruneisen_parameter": 1.9, "slope_cm-1_per_GPa": 5.3, "kinetic_energy_and_motion": "Mg 100%"}, {"frequency_cm-1": 139, "symmetry": "E″", "allowed_in": "Raman", "gruneisen_parameter": 1.3, "slope_cm-1_per_GPa": 4.0, "kinetic_energy_and_motion": "Mg 100%"}, {"frequency_cm-1": 141, "symmetry": "A2′", "allowed_in": "neither Raman nor infrared", "gruneisen_parameter": 1.9, "slope_cm-1_per_GPa": 5.8, "kinetic_energy_and_motion": "Mg 100%"}, {"frequency_cm-1": 154, "symmetry": "A1′", "allowed_in": "Raman", "gruneisen_parameter": 1.6, "slope_cm-1_per_GPa": 5.4, "kinetic_energy_and_motion": "Mg 100%"}, {"frequency_cm-1": 174, "symmetry": "A2″", "allowed_in": "infrared", "gruneisen_parameter": 1.52, "slope_cm-1_per_GPa": 5.8, "kinetic_energy_and_motion": "Mg 94%"}, {"frequency_cm-1": 177, "symmetry": "E′", "allowed_in": "Raman and infrared", "gruneisen_parameter": 1.66, "slope_cm-1_per_GPa": 6.4, "kinetic_energy_and_motion": "Mg 73%, In 27%"}, {"frequency_cm-1": 186, "symmetry": "E′", "allowed_in": "Raman and infrared", "gruneisen_parameter": 1.86, "slope_cm-1_per_GPa": 7.5, "kinetic_energy_and_motion": "Mg 86%"}, {"frequency_cm-1": 224, "symmetry": "E′", "allowed_in": "Raman and infrared", "gruneisen_parameter": 1.55, "slope_cm-1_per_GPa": 7.6, "kinetic_energy_and_motion": "Mg 93%"}, {"frequency_cm-1": 227, "symmetry": "A2′", "allowed_in": "neither Raman nor infrared", "gruneisen_parameter": 1.73, "slope_cm-1_per_GPa": 8.5, "kinetic_energy_and_motion": "Mg 100%"}, {"frequency_cm-1": 231, "symmetry": "E′", "allowed_in": "Raman and infrared", "gruneisen_parameter": 1.57, "slope_cm-1_per_GPa": 7.9, "kinetic_energy_and_motion": "Mg 90%"}, {"frequency_cm-1": 236, "symmetry": "A1′", "allowed_in": "Raman", "gruneisen_parameter": 1.57, "slope_cm-1_per_GPa": 8.1, "kinetic_energy_and_motion": "Mg 100%"}], "bulk_modulus_GPa": 46, "percent_change_of_axes_for_1_percent_of_volume": {"a": 0.29, "c": 0.41}}, "structure": {"cell": {"a": 8.31, "c": 3.406}, "sites": [["Mg", "3f", 0.3693, 0, 0], ["Mg", "3g", 0.7076, 0, 0.5], ["In", "1a", 0, 0, 0], ["In", "2d", "1/3", "2/3", 0.5]], "relaxed_in": "r²SCAN", "starting_structure": "a calculated one from the Materials Project"}, "ground_state": {"method": "r²SCAN", "program": "dft", "energy_above_hull_meV_per_atom": 0, "magnetic_order": "none"}, "notes_on_the_results": {"notes": ["If it's really a metal, free electrons largely hide the infrared lines.", "A separate calculation of its harmonic spectrum, by frozen waves, found no imaginary mode at its own wavevectors."]}, "run_times": {"this_property": ["r²SCAN relaxation in a fixed cell, 7 runs (9 atoms, 540 k-points): from 9 s (1 step) to 16 s (3 steps) on 16 vCPUs (AMD EPYC), summing to 81 s.", "r²SCAN DFPT Γ-point phonons with their ground state, 3 runs (9 atoms, 540 k-points): 6.1 to 7.4 min each on 16 vCPUs (AMD EPYC), summing to 20 min.", "Together these used 5.7 vCPU-hours."]}}